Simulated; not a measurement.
{"fragment": "Si(CH3)(OC(CH3)(CHC(CH3)(O)))", "formula": "SiC6H10O2", "face": "Co(0001)", "about": "Part of a network of reactions for the thermal atomic layer deposition of Co on itself. The slab was cut from the crystal at rev-vdW-DF2's lattice (a = 2.478, c = 4.003 Å), and is 6.0 Å thick, with its lowest 50% of atoms held. It's a magnet in rev-vdW-DF2, with up to 1.7 μB on an atom, and the learned potentials that proposed its structures take no spin. In rev-vdW-DF2's tests of this slab with Cl, CO and an adatom, a finer k-mesh than the energies' moved an energy of adsorption by up to 0.02 eV (1.2%), a wider cell (where the site was the same) by 0.01 eV (0.7%), and more held layers by 0.02 eV (0.9%), where the percentages are of those energies' mean size. r²SCAN+rVV10 makes the clean slab a stronger magnet than rev-vdW-DF2 does (1.80 μB an atom against 1.67), and can stand apart on it: counted from CH₄ and H₂, it puts a C atom 0.67 eV higher, against at most 0.13 on the pure metals without spin.", "method": "Plane-wave PAW DFT. rev-vdW-DF2 made the structures and vibrations, from starts that learned potentials proposed, and r²SCAN+rVV10, optB88-vdW and RPBE are single points on those structures. optB88-vdW is close kin to rev-vdW-DF2, so their agreement shows little, and RPBE has no dispersion, so it binds large fragments too weakly. A star marks what is adsorbed. Each fragment is alone in its cell on a clean face, where a film that grows is crowded and rough. Energies are electronic, with no zero-point energy unless they say so. The slab is Co64, with its lowest 32 atoms held, in a cell of 0.85 nm² by 22.5 Å, with a dipole correction. Its k-mesh is 2×2 shifted for structures and 3×3 shifted for energies, which are extrapolated from a Gaussian smearing of 0.2 eV. Each energy had a search for lower electronic states. rev-vdW-DF2's also tested for a magnet, and the other methods have spin only where it found one. Free molecules and solids were relaxed in rev-vdW-DF2 too, in cells and meshes of their own, and each method has one cutoff for them and the slab. Atoms count as bonded within 1.22 times the sum of their covalent radii plus 0.1 Å, and hollows of different stacking aren't told apart. Wavenumbers are with the slab held still, so by the reduced mass the stretch of a bond to one of its atoms is too low, by up to about half where that atom is much the lighter.", "search": "The learned potential PET-MAD relaxed 112 starts, which were made by docking it at random sites. It then tried 96 changes to the lowest. Another learned potential relaxed 144 more starts. DFT relaxed 5 of the proposed structures.", "known_errors": ["Against 9 binding energies of H, O and small molecules on Ru, Rh and Ir, derived from measurements, the mean absolute error was 0.33 eV (29% of the mean size) in rev-vdW-DF2, 0.49 (43%) in r²SCAN+rVV10, 0.33 (29%) in optB88-vdW and 0.29 (25%) in RPBE. In rev-vdW-DF2, all of them were too strong. RPBE's error is mostly that of NH₃ and two alkanes, which it binds too weakly or not at all. In rev-vdW-DF2, 7 differences between them of over 0.2 eV (0.61 on average) were 25% off, and 100% had the right sign. So rev-vdW-DF2 missed our pass mark (0.2 eV and 25%, with differences under 50% off and 85% right in sign). Trends between faces are barely tested. No measured case had a halogen, a precursor or a large ligand, or was on Mo or a compound.", "A random 75 early fragments were searched again, about three times as hard and from another seed. In rev-vdW-DF2 that found a state over 0.1 eV lower (3% of a mean formation energy) in 6 of them, by at most 0.8 eV. The larger ones among them had had about 50 to 65 starts on PET-MAD, where later ones have 112."], "first_starts_that_became_something_else_on_PET-MAD": {"acac* + SiCH3*": 7, "cyclo[C(CH3)CHC(CH3)OSi(CH3)O]*": 6, "Si(CH3)(OC(CH2)(CHC(CH3)(O)))* + H*": 1, "cyclo[C(CH3)(CHC(CH3)(O))OSi(CH3)]*": 1, "others": 2}, "formation_energy_eV": {"reaction": "6 CH4(g) + SiH4(g) + 2 H2O(g) → Si(CH3)(OC(CH3)(CHC(CH3)(O)))* + 11 H2(g)", "rev-vdW-DF2": 2.91, "r²SCAN+rVV10": 3.46, "optB88-vdW": 2.9, "RPBE": 6.38, "range": "3.48 eV, 89% of their mean size (0.56 eV without RPBE)", "signs": "agree"}, "in_rev-vdW-DF2": {"bonded": "Si to 3 Co; C to 1 Co (×2); C to 3 Co; O to 2 Co", "bonds_to_the_slab_Å": {"Si5–Co(s)": [2.24, 2.29, 2.67], "C7–Co(s)": [2.06], "C12–Co(s)": [2.17, 2.25, 2.34], "C14–Co(s)": [2.01], "O19–Co(s)": [1.98, 2.11]}, "own_bonds_Å": {"C1–Si5": 1.88, "Si5–O6": 1.7, "O6–C7": 1.39, "C7–C8": 1.51, "C7–C12": 1.47, "C12–C14": 1.47, "C14–C15": 1.5, "C14–O19": 1.37}, "bader_charge_e": -0.49, "bader_charges_e": {"C1": -0.71, "Si5": 1.68, "O6": -1.31, "C7": 0.42, "C8": 0.03, "C12": -0.22, "C14": 0.46, "C15": 0.03, "O19": -1.05}, "work_function_eV": {"clean": 5.21, "with_it": 4.26}, "d_band_centre_of_the_bonded_atoms_when_clean_eV": -1.39, "moment_of_the_cell_μB": {"clean": 106.89, "with_it": 104.24}, "largest_move_of_a_slab_atom_Å": 0.17, "wavenumbers_cm-1": "76 86 91 121 131 133 160 166 181 195 203 244 258 273 293 318 347 373 429 485 530 582 674 686 708 762 782 855 930 971 987 1000 1034 1066 1140 1165 1216 1221 1291 1343 1346 1384 1391 1403 1409 1418 1420 2559 2889 2915 2924 2950 2978 3003 3004 3012 3088", "poses_and_their_eV_above_it_on_the_structures_mesh": [["Si to 3 Co; C to 1 Co (×2); C to 3 Co; O to 2 Co", 0.0], ["Si to 3 Co; C to 1 Co (×2); C to 3 Co; O to 2 Co", 0.04], ["Si to 3 Co; C to 1 Co (×2); C to 3 Co; O to 2 Co", 0.05], ["Si to 3 Co; C to 1 Co (×2); C to 3 Co; O to 2 Co", 0.08], ["Si to 3 Co; C to 1 Co (×2); C to 2 Co; O to 2 Co", 0.09]], "structure_Å": "C1 0.00 0.00 3.22; H2 -0.23 -0.83 3.91; H3 0.50 0.79 3.80; H4 -0.94 0.40 2.82; Si5 1.13 -0.61 1.85; O6 2.45 -1.11 2.80; C7 3.55 -1.71 2.20; C8 3.88 -3.00 2.91; H9 3.01 -3.69 2.88; H10 4.10 -2.78 3.97; H11 4.75 -3.52 2.46; C12 4.68 -0.86 1.78; H13 5.67 -1.41 1.85; C14 4.84 0.58 1.97; C15 4.15 1.39 3.03; H16 4.71 1.29 3.97; H17 3.12 1.06 3.20; H18 4.15 2.46 2.74; O19 6.06 1.11 1.61; Co(s) 0.73 -1.80 0.00; Co(s) -0.48 0.38 -0.02; Co(s) 1.96 0.42 -0.02; Co(s) 3.25 -1.78 0.16; Co(s) 5.72 -1.77 0.00; Co(s) 4.35 0.39 0.03; Co(s) 5.73 2.53 0.09; Co(s) 7.01 0.37 0.05"}, "run_times": ["a search for a fragment's poses with the learned potential PET-MAD (83 atoms): 1,126 s on 16 vCPUs (AMD EPYC).", "relaxations with a learned potential, and not DFT (83 atoms): 27 s on one shared H100.", "rev-vdW-DF2 relaxation of a slab, 6 runs (64 to 83 atoms): 82 to 797 s each on 16 vCPUs (AMD EPYC, Intel Xeon).", "rev-vdW-DF2 single point on a slab, with a search for lower electronic states, 4 runs (64 to 83 atoms): 138 to 409 s each on 16 vCPUs (Intel Xeon).", "r²SCAN+rVV10 single point on a slab, with a search for lower electronic states, 2 runs (64 to 83 atoms): 241 to 928 s each on 16 vCPUs (AMD EPYC, Intel Xeon).", "optB88-vdW single point on a slab, with a search for lower electronic states, 2 runs (64 to 83 atoms): 253 to 277 s each on 16 vCPUs (AMD EPYC, Intel Xeon).", "RPBE single point on a slab, with a search for lower electronic states, 2 runs (64 to 83 atoms): 124 to 300 s each on 16 vCPUs (AMD EPYC).", "rev-vdW-DF2 force constants of an adsorbate by finite differences in the DFT code, 4 runs (83 atoms): 587 to 1,728 s each on 16 vCPUs (AMD EPYC, Intel Xeon)."]}